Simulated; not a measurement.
{"formula": "Sc4Te3Se", "space_group": "Cmmm", "property": "optical response and colour of a metal", "method": {"name": "r²SCAN", "program": "dft", "known_error": "In our tests on 21 metals, its reflectance near 633 nm missed the measured one by 4 percentage points in the median, but by 19 to 28 in copper, TiN and AuAl₂, and in an earlier test by 38 in VN."}, "notes": ["The spectrum is that of independent particles, without local fields or spin–orbit coupling. The free electrons' damping isn't calculated, but taken as 0.1 eV. The transitions between bands are smeared by 0.1 eV, and their lifetimes, which would smooth peaks and dips, are left out.", "A reflectance is a flat surface's at normal incidence, and the colour is that of its mirror reflection in daylight. They and ε are means over polarisations. The film is free-standing and has that mean ε, and the sunlight is AM1.5G. The sphere is far smaller than the wavelength, and a value for a range is a mean over photon energy. The dip is the lowest clear local minimum from 390 to 750 nm, and its place is only rough.", "The lowest plasmon is taken as the first energy at which ε₁ rises through zero with an ε₂ under 2, or under 5 if that zero is sharp. The strongest peak of energy loss can lie far higher. Over 8 eV ε₁ often grazes zero, so the plasmon can be many eV wide, and another zero could have counted. Its energy hasn't been tested against measurement."], "structure": {"cell": {"a": 8.182, "b": 11.585, "c": 4.091}, "sites": [["Sc", "4g", 0.218, 0, 0], ["Sc", "4j", 0, 0.2301, 0.5], ["Te", "2c", 0.5, 0, 0.5], ["Te", "4e", 0.25, 0.25, 0], ["Se", "2d", 0, 0, 0.5]], "relaxed_in": "r²SCAN", "starting_structure": "a calculated one from the Alexandria database"}, "values": {"unscreened_plasma_energy_of_free_electrons_eV": 2.88, "least_unscreened_plasma_energy_over_polarisations_eV": 2.25, "polarisation_of_plasmon_and_onset": "along c", "lowest_plasmon_eV": 17.36, "interband_onset_eV": null, "reflectance_percent": {"450 nm": 22, "550 nm": 22, "633 nm": 34, "650 nm": 38}, "permittivity_at_633_nm": {"ε1": -0.66, "ε2": 5.2}, "dip_in_reflectance": {"wavelength_nm": 540, "reflectance_percent": 22}, "interband_ε2": {"0.5 eV": 18, "0.75 eV": 35, "1 eV": 25, "1.25 eV": 15, "1.5 eV": 9.6, "2 eV": 4.9, "3 eV": 4.3, "5 eV": 7.9}, "plasmonic_quality_−ε1/ε2_at_633_nm": 0.13, "colour_CIELAB": {"L*": 56, "a*": 10, "b*": 3, "C*": 10}, "sunlight_absorbed_by_an_opaque_piece_percent": 55, "daylight_through_a_10_nm_film_percent": 63, "width_of_hyperbolic_range_eV": 0.0, "absorption_of_a_small_sphere_in_water_um2_per_um3": {"400 to 700 nm": 20, "700 to 1350 nm": 12}, "mean_interband_ε2_from_800_to_2500_nm": 21}, "ground_state": {"method": "r²SCAN", "program": "dft", "energy_above_hull_meV_per_atom": 73, "magnetic_order": "none"}, "notes_on_the_results": {"notes": ["The free electrons' plasma energy is 2.88 eV (2.3 along a, 2.6 along b and 3.6 along c). The plasmon is given for light polarised along c, where the crystal conducts best. That polarisation's ε₁ first rises through zero at 2.00 eV, but with an ε₂ of 4.0 that is too damped to count as a plasmon. With such a loss a zero counts only if its width is under a fifth of its energy, and this one's width is 0.89 eV. The lowest zero that is sharp, or has little loss, is the plasmon at 17.36 eV.", "Up to 8 eV, the mean ε₂ of the transitions between bands has local peaks of 36 at 0.8 eV and 9.4 at 4.2 eV. For light polarised along c, the ε₂ of the transitions between bands is already over 1 at 0.3 eV, the lowest energy that is looked at, so no onset is given. A clear window, in which it stays under 1 just above the plasmon, is looked for only where the plasmon lies under 5 eV.", "At 633 nm, depending on the polarisation, it reflects 39% along a, 34% along b and 30% along c, a contrast of 9 points.", "Between 0.5 and 5 eV, a small sphere of it in water absorbs with its most prominent peak at 1.90 eV, where its cross-section for each volume is 31 μm² per μm³ and ε is −0.93 + 4.3i for the polarisation that absorbs most. By 5 eV that cross-section has risen further, to 44. The sphere's plasmon needs ε₁ near −3.5 and a small ε₂.", "From 6.46 eV to 6.91 eV, ε₁ is negative for one polarisation and positive for another, and that is the widest of several such stretches. But to count as hyperbolic it has to be larger in size than ε₂ in both, and no such range is 0.05 eV wide. Within that stretch it comes nearest at 6.88 eV, where ε is −0.26 + 7.0i along a, −0.30 + 7.6i along b and 0.40 + 8.2i along c."]}, "run_times": {"this_property": ["r²SCAN single point with independent-particle optics (8 atoms, 324 k-points, 75 empty bands): 20 min on 4 vCPUs (AMD EPYC)."]}}